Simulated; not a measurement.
{"formula": "Sr2Pd6Sb3", "space_group": "P-62m", "property": "relaxed structure and formation energy", "method": {"name": "r²SCAN", "program": "dft", "known_error": "On compounds other than oxides and halides in our tests, it missed measured formation enthalpies by 0.06 eV per atom and volumes by 1.6% on average. Its competing phases and elements may have used any of our builds. Put on one zero, their energies agreed within 0.13 meV per atom in nine of ten, but about one magnetic run in fifty ended in another state."}, "notes": ["A learned potential took the relaxation's first steps, and DFT finished it. No distortion of lower symmetry was looked for, except any that an order of spins or orbitals brings, so the crystal may be unstable against one.", "The values with spin–orbit coupling rest on a further run, with no atom moved. All the others leave it out.", "The hull is built from a list of measured and predicted phases of these elements, in the same method. Most of those were relaxed by a learned potential and then loosely by DFT, which in a few left the potential's cell as it was.", "In our tests the cohesive energies of 22 transition metals missed by 0.4 eV per atom on average, and a compound carries its elements' errors in proportion.", "The states at the Fermi level are averaged over about 0.1 eV.", "A label such as Pd1 counts that element's sites, in the structure's order.", "The formation energy is relative to fcc Sr (ferromagnetic in r²SCAN, unlike the real metal; the moments lower that metal by about 8 meV per Sr atom), fcc Pd (ferromagnetic in r²SCAN, unlike the real metal; the moments lower that metal by about 10 meV per Pd atom) and rhombohedral Sb.", "Our list of phases has no other structure of this formula, so none was compared."], "values": {"formation_energy_eV_per_atom": -0.698, "energy_above_hull_meV_per_atom": 58, "cohesive_energy_eV_per_atom": 3.96, "band_gap_eV": 0.0, "states_at_fermi_level_per_eV_per_atom": 0.23, "unenhanced_sommerfeld_coefficient_mJ_per_K2_per_mol_of_atoms": 0.53, "density_g_per_cm3": 8.07, "volume_Å3_per_atom": 22.04, "magnetic_order": "none", "formation_energy_with_spin_orbit_eV_per_atom": -0.693, "band_gap_with_spin_orbit_eV": 0.0, "states_at_fermi_level_with_spin_orbit_per_eV_per_atom": 0.23, "dimensions_of_bonding": 3, "is_polar": false, "nearest_neighbours_Å": {"Pd–Sb": 2.62, "Sr–Pd": 3.24}, "neighbours": {"Sr": "9 Pd (3 at 3.24 and 6 at 3.60 Å) and 6 Sb at 3.38 Å", "Pd1": "2 Sb at 2.63 Å, 6 Pd (2 at 2.73 and 4 at 3.07 Å) and 2 Sr at 3.24 Å", "Pd2": "3 Sb (2 at 2.62 and 1 at 2.65 Å), 4 Pd at 3.07 Å and 4 Sr at 3.60 Å", "Sb": "5 Pd (2 at 2.62, 2 at 2.63 and 1 at 2.65 Å) and 4 Sr at 3.38 Å"}, "lowest_mixture_of_other_formulas": [{"formula": "SrPd3Sb2", "space_group": "C2/m", "share_of_atoms": 0.409, "formation_energy_eV_per_atom": -0.769, "structure_is_from": "Alexandria"}, {"formula": "Sr2Pd9Sb3", "space_group": "Cmcm", "share_of_atoms": 0.318, "formation_energy_eV_per_atom": -0.657, "structure_is_by_analogy": true}, {"formula": "SrPd2Sb", "space_group": "Pna2_1", "share_of_atoms": 0.273, "formation_energy_eV_per_atom": -0.852, "structure_is_by_analogy": true}], "energy_above_that_mixture_meV_per_atom": 58}, "structure": {"cell": {"a": 7.803, "c": 4.598}, "sites": [["Sr", "2c", "1/3", "2/3", 0], ["Pd", "3f", 0.2018, 0, 0], ["Pd", "3g", 0.7064, 0, 0.5], ["Sb", "3g", 0.3667, 0, 0.5]], "relaxed_in": "r²SCAN", "before_relaxation": {"source": "a calculated one from the Alexandria database", "space_group": "P-62m", "cell": {"a": 7.856, "c": 4.629}, "sites": [["Sr", "2c", "1/3", "2/3", 0], ["Pd", "3f", 0.203, 0, 0], ["Pd", "3g", 0.7064, 0, 0.5], ["Sb", "3g", 0.3674, 0, 0.5]]}}, "notes_on_the_results": {"notes": ["No lower state came from starting with parallel spins."]}, "run_times": {"relaxation_and_ground_state": ["The learned potential PET-MAD, first guess at the structure, which DFT may not use (11 atoms): 7 s on 4 vCPUs (Intel Xeon).", "r²SCAN single point, 5 runs (11 atoms): from 8 s (200 k-points, light settings) to 16 s (539 k-points) on 4 vCPUs (AMD EPYC), summing to 60 s.", "r²SCAN relaxation (11 atoms, 200 k-points, 5 steps): 20 s on 16 vCPUs (Intel Xeon).", "r²SCAN single point with band energies (11 atoms, 225 k-points, bands at 108 k-points): 17 s on 16 vCPUs (Intel Xeon).", "r²SCAN single point with density of states (11 atoms, 112 k-points, 896-point k-mesh for the density of states): 48 s on 4 vCPUs (Intel Xeon).", "r²SCAN+SOC single point with density of states (11 atoms, 112 k-points, 896-point k-mesh for the density of states): 32 s on 16 vCPUs (Intel Xeon).", "Together these used 26 vCPU-minutes."]}}